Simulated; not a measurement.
{"formula": "Sr3In2As4", "space_group": "Pnnm", "property": "lattice thermal conductivity", "of": {"temperature_K": 300}, "method": {"name": "the phonons' Boltzmann equation with three-phonon, four-phonon and isotope scattering, and wave-like tunnelling between branches, on forces from r²SCAN+rVV10", "program": "The DFT code, phono3py 4.13 and FourPhonon 1.3, with our own scripts for the force constants", "known_error": "In our test of r²SCAN near 300 K on 44 crystals that are bonded in three dimensions, it lay typically 13% above single crystals' measured values and 50% above polycrystals', and one in ten was off by a factor of 2."}, "notes": ["The crystal is taken as perfectly ordered, and any mixing of its elements on one kind of site, as in a solid solution, would usually lower the conductivity, and greatly if their masses differ widely.", "The conductivity is a mean over directions, for the perfect lattice as it is at 0 K, whether or not that survives to this temperature.", "The force constants were fitted to the forces in 78 randomly displaced supercells, with Born charges found by perturbation theory with r²SCAN.", "The strongest bonds set the cubic forces' share, which says little of a loosely held atom.", "The carriers' medians are weighted by the heat that each mode carries, and that of the free path needn't be the product of the other two. These medians follow whichever modes still carry the heat, so more scattering can raise them.", "The carriers' speed along a direction is only its part that way, and the figures that name no direction are of the mean.", "Branches are counted from the lowest at each wavevector.", "The phonons' mesh has 405 wavevectors, and a listed mode's share of the heat is that of all its equivalent wavevectors together. The modes nearest Γ also stand for the longer waves that the mesh misses, so their shares, and those of the lowest frequencies, depend on the mesh.", "Tunnelling between branches is in the conductivity, and is left out of the shares of the heat and of the medians.", "An element's sites are numbered in the order in which the structure lists them.", "Wavevectors q are in the reciprocal axes of the conventional cell."], "caution": "The crystal's structure or ground state is in some doubt; see the notes after the results.", "values": {"conductivity_W_per_m_K": 2.2, "conductivity_by_axis_W_per_m_K": {"a": 1.5, "b": 1.6, "c": 3.4}, "isotopically_pure_conductivity_W_per_m_K": 2.2, "conductivity_in_100_nm_grains_W_per_m_K": 1.5, "conductivity_by_axis_within_one_100_nm_grain_W_per_m_K": {"a": 1.0, "b": 1.2, "c": 2.4}, "frequency_below_which_heat_is_carried_in_100_nm_grains_cm-1": {"50%": 52, "90%": 127}, "percent_of_heat_by_the_lowest_three_branches_in_100_nm_grains": 41, "lattice_thermal_diffusivity_mm2_per_s": 1.5, "isochoric_heat_capacity_MJ_per_m3_K": 1.4, "heat_carriers": {"median_free_path_nm": 29, "median_speed_km_per_s": 2.0, "median_lifetime_ps": 12, "percent_of_heat_capacity_that_carries_half_the_heat": 0.89}, "heat_carriers_along_the_best_direction": {"median_speed_km_per_s": 1.8, "median_lifetime_ps": 11, "percent_of_heat_capacity_that_carries_half_the_heat": 0.73}, "heat_carriers_along_the_worst_direction": {"median_speed_km_per_s": 1.4, "median_lifetime_ps": 13, "percent_of_heat_capacity_that_carries_half_the_heat": 0.44}, "frequency_below_which_heat_is_carried_cm-1": {"50%": 41, "90%": 110}, "percent_of_heat_by_frequency_cm-1": {"0 to 20": 16, "20 to 40": 33, "40 to 60": 21, "60 to 80": 12, "80 to 100": 7, "100 to 120": 4, "120 to 140": 4, "over 140": 5}, "percent_of_heat_by_branch": {"1": 19, "2": 19, "3": 15, "4": 9, "5": 8, "6": 2, "7 to 54": 29}, "modes_that_carry_the_most_heat": [{"branch": 3, "at": "q = (0, 0, 1/15)", "equivalent_wavevectors": 2, "frequency_cm-1": 22, "speed_km_per_s": 4.3, "lifetime_ps": 85, "percent_of_heat": 4.8}, {"branch": 2, "at": "q = (1/9, 0, 0)", "equivalent_wavevectors": 2, "frequency_cm-1": 14, "speed_km_per_s": 2.5, "lifetime_ps": 140, "percent_of_heat": 3.0}, {"branch": 3, "at": "q = (1/9, 0, 1/15)", "equivalent_wavevectors": 4, "frequency_cm-1": 30, "speed_km_per_s": 4.1, "lifetime_ps": 31, "percent_of_heat": 3.0}, {"branch": 1, "at": "q = (0, 0, 1/15)", "equivalent_wavevectors": 2, "frequency_cm-1": 13, "speed_km_per_s": 2.5, "lifetime_ps": 150, "percent_of_heat": 3.0}, {"branch": 2, "at": "q = (1/9, 1/3, 1/15)", "equivalent_wavevectors": 8, "frequency_cm-1": 23, "speed_km_per_s": 2.2, "lifetime_ps": 36, "percent_of_heat": 2.1}, {"branch": 4, "at": "q = (1/9, 1/3, 0)", "equivalent_wavevectors": 4, "frequency_cm-1": 33, "speed_km_per_s": 3.5, "lifetime_ps": 24, "percent_of_heat": 2.0}, {"branch": 5, "at": "q = (1/9, 1/3, 1/15)", "equivalent_wavevectors": 8, "frequency_cm-1": 41, "speed_km_per_s": 3.8, "lifetime_ps": 11, "percent_of_heat": 2.0}, {"branch": 2, "at": "q = (0, 1/3, 1/15)", "equivalent_wavevectors": 4, "frequency_cm-1": 20, "speed_km_per_s": 2.3, "lifetime_ps": 51, "percent_of_heat": 1.9}], "heat_capacity_weighted_anharmonic_linewidth_percent_of_frequency": 1.4, "cubic_forces_at_classical_thermal_displacements_percent_of_harmonic": 20, "four_phonon_percent_of_heat_carrying_phonons_scattering": 8, "tunnelling_percent_of_conductivity": 7}, "structure": {"cell": {"a": 6.951, "b": 16.661, "c": 4.433}, "sites": [["Sr", "2a", 0, 0, 0], ["Sr", "4g", 0.2914, 0.1982, 0], ["In", "4g", 0.1363, 0.4144, 0], ["As", "4g", 0.2384, 0.8327, 0], ["As", "4g", 0.2431, 0.569, 0]], "relaxed_in": "r²SCAN+rVV10", "starting_structure": "a calculated one from the Alexandria database"}, "ground_state": {"method": "r²SCAN+rVV10", "program": "dft", "energy_above_hull_meV_per_atom": 0, "magnetic_order": "none"}, "notes_on_the_results": {"notes": ["The conductivity would be 9% higher without four-phonon scattering, and 1% lower in the relaxation-time approximation.", "Our own correction for the longest sound waves, which phono3py's mesh samples poorly, gives 12% of the conductivity.", "The grains' walls are taken to scatter every phonon. The conductivity in grains includes 0.15 W/(m K) of tunnelling, which was calculated again with the walls' scattering added to the modes' widths. The values by axis within one grain include tunnelling.", "Tunnelling isn't calculated again for the mean values without four-phonon scattering and with one isotope of each element, but is held at 0.15 W/(m K).", "By the fitted force constants, the lowest optical mode at Γ is 33 cm⁻¹, moving the atoms mostly along a, with 43% of its kinetic energy on As (25% on As2 and 18% on As1), 39% on In and 18% on Sr (16% on Sr1); and the lowest mode of the waves that double the cell, at q = (0, 1/2, 0), is 21 cm⁻¹, moving the atoms mostly along a, with 38% of its kinetic energy on As (20% on As2 and 18% on As1), 31% on Sr (19% on Sr2 and 12% on Sr1) and 31% on In. Under 40 cm⁻¹ the fit can be off by tens of cm⁻¹, and can hide a weak instability. A mode can be low because its atoms are heavy, so these shares needn't show which atom is held most loosely.", "A separate calculation of its harmonic spectrum, by frozen waves, found no imaginary mode at its own wavevectors.", "The remaining notes are on the crystal's structure and ground state.", "Learned potentials relaxed some other structures of this formula and put them higher, and DFT didn't calculate them, so one may still be lower.", "At its size, the gap in r²SCAN+rVV10 is typically 20 to 40% too narrow, by our tests, and can be under half the real one."]}, "run_times": {"this_property": ["Drawing of randomly displaced supercells: 2 s on 4 vCPUs (AMD EPYC).", "r²SCAN+rVV10 single point, 82 runs: from 5 s (54 atoms, 4 k-points) to 83 s (90 atoms, 8 k-points) on 16 vCPUs, summing to 37 min.", "r²SCAN DFPT permittivity and Born charges with their ground state (18 atoms, 84 k-points, further k-points of its own for the field's response): 3.5 min on 16 vCPUs (Intel Xeon).", "phono3py and FourPhonon, phonon Boltzmann transport with three-phonon scattering and randomly sampled four-phonon processes, after a fit of force constants to given forces (18 atoms, 405 three-phonon q-points): 4.0 min on 16 vCPUs (AMD EPYC).", "Together these used 12 vCPU-hours."]}}